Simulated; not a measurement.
{"formula": "GdO(OH)", "space_group": "P2_1/m", "property": "effective masses", "method": {"name": "r²SCAN without spin–orbit coupling or phonons, as the bare bands' conductivity masses, averaged over each edge's carriers at 300 K", "program": "The DFT code and BoltzTraP2 26.3.1", "known_error": "We have no test on magnets, whose masses depend strongly on the functional."}, "notes": ["A carrier's mass is the harmonic mean over directions.", "The distance to the next band is the least at one k-point, among the states within 0.1 eV of the edge.", "Spin–orbit coupling on its heavy atoms can change the masses markedly.", "The moments are held in their order, which a real crystal may have lost at 300 K. Another order, even of nearly the same energy, can halve or double a heavy mass.", "Coordinates of k are in the reciprocal axes of the conventional cell.", "The remaining notes are on the crystal's structure and ground state.", "The gap in r²SCAN is typically 20 to 30% too narrow, by our tests.", "r²SCAN can choose the wrong magnetic order, or give one to a crystal that really has none."], "structure": {"cell": {"a": 4.343, "b": 3.711, "c": 6.082, "beta": 108.72}, "sites": [["Gd", "2e", 0.1672, 0.25, 0.3099], ["O", "2e", 0.7357, 0.25, 0.4528], ["O", "2e", 0.7469, 0.25, 0.9385], ["H", "2e", 0.5199, 0.25, 0.9244]], "relaxed_in": "r²SCAN", "starting_structure": "a calculated one from the Materials Project"}, "values": {"electron_mass_mₑ": 0.64, "electron_masses_by_direction_mₑ": {"along b": 0.52, "at 11° from a": 0.69, "at 11° from the normal to the ab plane": 0.79}, "electron_density_of_states_mass_mₑ": 0.62, "effective_density_of_conduction_states_at_300_K_per_cm3": 1.2e+19, "conduction_bottom_at": "Γ", "distance_to_the_next_conduction_band_of_its_spin_eV": 0.41, "hole_mass_mₑ": 2.2, "hole_masses_by_direction_mₑ": {"along a": 1.4, "along b": 1.7, "normal to the ab plane": 12}, "hole_density_of_states_mass_mₑ": 2.7, "effective_density_of_valence_states_at_300_K_per_cm3": 1.1e+20, "valence_top_at": "zone-boundary point k = (0, 0, 0.5)", "distance_to_the_next_valence_band_of_its_spin_eV": 0.29}, "ground_state": {"method": "r²SCAN", "program": "dft", "energy_above_hull_meV_per_atom": 0, "magnetic_order": "antiferromagnetic"}, "run_times": {"this_property": ["r²SCAN single point with band energies, 5 runs (8 atoms, 400 k-points, spin-polarised): from 14 s to 16 s (both of those: bands at 320 k-points) on 16 vCPUs (AMD EPYC), summing to 76 s.", "BoltzTraP2, band interpolation and Boltzmann transport (8 atoms, 8 bands, 679 irreducible k-points): 13 s on 4 vCPUs (AMD EPYC).", "Together these used 21 vCPU-minutes."]}}